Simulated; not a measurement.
{"material": "Al0.67Sc0.33N with La on 16.7% of the cation sites, as a (0001) film at -1% biaxial strain", "wanted": "its permittivity, stiffness and piezoelectric constants", "series": ["Wurtzites with 8 La on cation sites, in a cell of 48 formula units, as a film at -1% strain: the host changes", "Al0.67Sc0.33N with 8 X on cation sites, in a cell of 48 formula units, as a film at -1% strain: the element X changes", "Al0.67Sc0.33N with n La on cation sites, in a cell of 48 formula units, as a film at -1% strain: the number n changes", "Al0.67Sc0.33N with 8 La on cation sites, in a cell of 48 formula units, as a film: the strain changes"], "method": "Plane-wave PAW DFT in our DFT code, at 0 K, in a neutral periodic cell of 48 formula units, Al24Sc16La8N48, with a smooth cutoff centred at 570 eV (510 in HSE06). Structures were searched with the learned potential PET-MAD, and relaxed on the forces of r²SCAN+rVV10. The cations are in one fixed quasi-random arrangement. The film is a bulk cell with no surfaces, whose plane is held at this strain from the same composition's stress-free wurtzite phase (positive is tensile). Its height is free. Values in r²SCAN, PBEsol and LDA are each relaxed again in that functional, on its own lattice. Gaps are between the last filled and the first empty level on four k-points that include Γ, after a search for lower electronic states, and HSE06's are on the r²SCAN+rVV10 structures. Optical permittivities and Born charges are by perturbation theory, on k-points that our DFT code refines. The ions' harmonic response, the stiffness and the Berry phases are by finite differences on the k-point (¼, ¼, ¼).", "definitions": "Permittivities are relative and at fixed strain, stiffnesses are at fixed field, and piezoelectric constants are the proper ones. All are those of one domain, with no part from moving walls, hopping defects or a change of phase. Axis 3 is c, from a cation to the anion that it bonds along c, and the tensors are averaged about it. d33f = e33/C33 and e31f = e31 − e33·C13/C33 are a clamped film's, kt² = e33²/(e33² + ε₀·ε33·C33), and the sound speed is the longitudinal one at open circuit. Stiffnesses are the slopes of the stress in the strained state, and C13 is that of σ3. The effective polar frequency is that at which one vibration with all the Born charges' strength would give the ions' part of the permittivity. The shifts are means along axis 3, for a field or a strain along it, and linearity is tested only there. Coordinations are Hoppe's effective ones.", "known_errors": ["Mean errors of r²SCAN+rVV10 against measurements at room temperature, with marks that were set beforehand: undoped wurtzites' stiffness, 5% on 15 values (mark 10%); undoped wurtzites' piezoelectric constants, 17% on 6 values (mark 20%); undoped wurtzites' static permittivity, 8% on 5 values (mark 15%); AlScN's stiffness, 5% on 14 values (mark 10%) and 8% on 6 changes with doping (mark 50%); AlScN's piezoelectric constants e, 10% on 11 values (mark 20%) and 22% on 2 changes with doping (mark 50%); AlScN's piezoelectric constants d, 13% on 7 values (mark 30%); d33 in wurtzite alloys other than AlScN, 57% on 4 values (mark 30%), which misses; their gain in d33, 37% on 6 changes with doping (mark 50%); AlN alloys' coupling, 36% on 7 values (mark 30%) and 65% on 2 changes with doping (mark 50%), which misses; AlN alloys' sound speed, 6% on 5 values (mark 7%) and 20% on 3 changes with doping (mark 50%); AlN alloys' static permittivity, 19% on 8 values (mark 20%); wurtzites' optical permittivity, 12% on 11 values (mark 10%) and 37% on 5 changes with doping (mark 50%), which misses.", "For AlN and its alloys alone, the sizes were off by these amounts: static permittivity −35 to +15% (9 values); constants e −13 to +24% (14 values); constants d −22 to +28% (9 values); coupling −4 to +94% (7 values); stiffness −16 to +14% (19 values); optical permittivity −6 to −3% (3 values).", "Most alloys' measured values are films' or resonators', and laboratories differ by up to about half, so that error may not all be the method's. Strained films, GaN's piezoelectric constants and hosts other than AlN, GaN and ZnO weren't checked against measurements.", "Against denser k-meshes, in three alloys, the semilocal permittivities, stiffnesses and e33 moved by 0.2% at most, and the shears' e by under 2%.", "In 8 polar cells VASP, along our DFT code's patterns of shifts, differed on average by 12.6% in the ions' part of ε33, 1.2% in e33 and 0.3% in C33.", "In 12 nitride alloys, the standard deviation between two or three quasi-random arrangements was 0 to 8% in e33, 1 to 12% in d33f and 0 to 5% in ε33."], "phases": {"wurtzite": {"static_permittivity_33": {"r²SCAN+rVV10": 16.35, "r²SCAN": 16.43, "PBEsol": 17.36, "LDA": 17.09}, "static_permittivity_11": {"r²SCAN+rVV10": 13.59, "r²SCAN": 13.56, "PBEsol": 14.49, "LDA": 14.32}, "optical_permittivity_33": {"r²SCAN+rVV10": 5.95, "r²SCAN": 5.91, "PBEsol": 6.57, "LDA": 6.56}, "optical_permittivity_11": {"r²SCAN+rVV10": 5.85, "r²SCAN": 5.8, "PBEsol": 6.42, "LDA": 6.42}, "e33_C_per_m2": {"r²SCAN+rVV10": 1.89, "r²SCAN": 1.8, "PBEsol": 2.04, "LDA": 2.14}, "e31_C_per_m2": {"r²SCAN+rVV10": -0.77, "r²SCAN": -0.74, "PBEsol": -0.76, "LDA": -0.8}, "e15_C_per_m2": {"r²SCAN+rVV10": -0.6, "r²SCAN": -0.57, "PBEsol": -0.61, "LDA": -0.64}, "d33f_pm_per_V": {"r²SCAN+rVV10": 9.03, "r²SCAN": 8.57, "PBEsol": 10.74, "LDA": 10.93}, "e31f_C_per_m2": {"r²SCAN+rVV10": -1.82, "r²SCAN": -1.73, "PBEsol": -2.0, "LDA": -2.11}, "thickness_coupling_kt2_percent": {"r²SCAN+rVV10": 10.5, "r²SCAN": 9.6, "PBEsol": 12.5, "LDA": 13.4}, "C33_GPa": {"r²SCAN+rVV10": 209, "r²SCAN": 211, "PBEsol": 190, "LDA": 196}, "C11_GPa": {"r²SCAN+rVV10": 208, "r²SCAN": 211, "PBEsol": 197, "LDA": 204}, "C12_GPa": {"r²SCAN+rVV10": 127, "r²SCAN": 126, "PBEsol": 126, "LDA": 131}, "C13_GPa": {"r²SCAN+rVV10": 116, "r²SCAN": 116, "PBEsol": 115, "LDA": 120}, "C44_GPa": {"r²SCAN+rVV10": 65, "r²SCAN": 66, "PBEsol": 62, "LDA": 64}, "sound_speed_along_c_km_per_s": {"r²SCAN+rVV10": 7.44, "r²SCAN": 7.46, "PBEsol": 7.16, "LDA": 7.22}, "gap_eV": {"r²SCAN+rVV10": 2.51, "r²SCAN": 2.53, "PBEsol": 2.12, "LDA": 2.14, "HSE06": 3.28}, "lattice_constants_A": {"r²SCAN+rVV10": [3.383, 5.218], "r²SCAN": [3.389, 5.233], "PBEsol": [3.385, 5.193], "LDA": [3.358, 5.143]}, "what_explains_them_in_r²SCAN+rVV10": {"c_over_a": 1.543, "mean_u": 0.3947, "least_and_most_buckling_of_a_column_A": [0.23, 0.76], "volume_per_cation_site_A3": 25.85, "density_g_per_cm3": 4.215, "by_element": {"Al": {"coordination": 3.9, "bond_A": 1.916, "bader_charge_e": 2.48, "born_charge_11_33_e": [2.68, 2.7], "shift_against_N_pm_per_MV_per_cm": 0.32, "shift_against_N_pm_per_percent_of_strain": 0.75}, "Sc": {"coordination": 4.0, "bond_A": 2.105, "bader_charge_e": 1.87, "born_charge_11_33_e": [3.1, 3.37], "shift_against_N_pm_per_MV_per_cm": 0.55, "shift_against_N_pm_per_percent_of_strain": 1.92}, "La": {"coordination": 4.1, "bond_A": 2.372, "bader_charge_e": 1.8, "born_charge_11_33_e": [3.92, 3.93], "shift_against_N_pm_per_MV_per_cm": 0.64, "shift_against_N_pm_per_percent_of_strain": 1.73}, "N": {"coordination": 3.4, "bond_A": 1.984, "bader_charge_e": -2.16, "born_charge_11_33_e": [-3.02, -3.13]}}, "mean_stress_in_the_plane_GPa": -2.0, "effective_polar_frequency_11_33_per_cm": [467, 417], "ions'_part_of_the_permittivity_33": {"linear": 10.4, "between fields of ±1 MV/cm": 10.37}, "with_the_ions_clamped": {"e33_C_per_m2": -0.65, "C33_GPa": 334}, "ions'_part_of_e33_C_per_m2": {"linear": 2.54, "between strains of ±0.5%": 2.54}}}}, "changes": {"from": "Al0.67Sc0.33N with La on 16.7% of the cation sites, as a (0001) film at 0% biaxial strain", "the wurtzite phase's static permittivity along c": {"r²SCAN+rVV10": -0.38, "r²SCAN": -0.41, "PBEsol": -0.46, "LDA": -0.41, "methods_agree_on_the_sign": "yes"}, "the wurtzite phase's e33, in C/m²": {"r²SCAN+rVV10": -0.2, "r²SCAN": -0.22, "PBEsol": -0.22, "LDA": -0.22, "methods_agree_on_the_sign": "yes"}, "the wurtzite phase's d33 with its plane clamped, in pm/V": {"r²SCAN+rVV10": -1.53, "r²SCAN": -1.54, "PBEsol": -1.87, "LDA": -1.76, "methods_agree_on_the_sign": "yes"}, "the wurtzite phase's thickness coupling kt², in %": {"r²SCAN+rVV10": -2.5, "r²SCAN": -2.4, "PBEsol": -2.8, "LDA": -2.8, "methods_agree_on_the_sign": "yes"}, "the wurtzite phase's C33, in GPa": {"r²SCAN+rVV10": 11, "r²SCAN": 11, "PBEsol": 11, "LDA": 10, "methods_agree_on_the_sign": "yes"}}, "r²SCAN+rVV10_structure_of_the_wurtzite_phase": {"cell_A": [[10.148, 0.0, 0.0], [0.0, 11.717, 0.0], [0.0, 0.0, 10.437]], "fractional_positions": {"Al": "0.0028 0.0073 0.0050; 0.1674 0.2366 0.0181; 0.9907 0.1499 0.2442; 0.9935 0.9975 0.4955; 0.9973 0.1441 0.7520; 0.1649 0.9320 0.2497; 0.0238 0.5086 0.5139; 0.0003 0.6769 0.7739; 0.1568 0.9244 0.7568; 0.3472 0.1632 0.2517; 0.5010 0.4028 0.2721; 0.5144 0.2481 0.4915; 0.3549 0.5028 0.0129; 0.4927 0.7552 0.0140; 0.4996 0.9289 0.2507; 0.4792 0.7606 0.4947; 0.4940 0.9159 0.7586; 0.8478 0.2367 0.9999; 0.6708 0.1753 0.2413; 0.8420 0.2331 0.4996; 0.6731 0.1541 0.7584; 0.8317 0.9301 0.2472; 0.6340 0.5036 0.4608; 0.8389 0.9225 0.7730", "Sc": "0.1828 0.4151 0.2227; 0.0087 0.4896 0.0021; 0.1727 0.7612 0.9828; 0.1479 0.7671 0.5191; 0.3271 0.9977 0.0034; 0.4912 0.2531 0.9870; 0.3328 0.9938 0.4879; 0.3321 0.1531 0.7420; 0.5068 0.4067 0.7051; 0.3360 0.6880 0.2454; 0.3407 0.5246 0.4787; 0.3302 0.6810 0.7438; 0.6647 0.0047 0.9897; 0.8525 0.3890 0.2867; 0.8304 0.7630 0.9931; 0.6488 0.6781 0.2333", "La": "0.1560 0.2532 0.4732; 0.1943 0.4114 0.7699; 0.0013 0.6762 0.2476; 0.6685 0.0202 0.5012; 0.8450 0.3980 0.7179; 0.6737 0.4663 0.0382; 0.8012 0.7468 0.5220; 0.6360 0.6520 0.7721", "N": "0.0006 0.9986 0.1865; 0.1675 0.2271 0.2068; 0.9699 0.1425 0.4239; 0.1716 0.4502 0.4276; 0.9954 0.9893 0.6882; 0.1502 0.2220 0.6975; 0.0068 0.1635 0.9438; 0.1947 0.4054 0.0045; 0.9951 0.4815 0.1934; 0.1828 0.7845 0.1783; 0.9951 0.6602 0.4714; 0.1492 0.9311 0.4325; 0.0237 0.5297 0.7030; 0.1508 0.7651 0.7273; 0.0022 0.6654 0.9615; 0.1516 0.9345 0.9362; 0.3354 0.0074 0.2073; 0.5023 0.2551 0.1912; 0.3716 0.1611 0.4332; 0.4879 0.4014 0.4523; 0.3278 0.9837 0.6991; 0.5214 0.2257 0.6774; 0.3207 0.1673 0.9443; 0.4818 0.4198 0.9133; 0.3752 0.5054 0.1968; 0.4914 0.7806 0.1882; 0.3161 0.6995 0.4476; 0.4967 0.9067 0.4287; 0.3558 0.5208 0.6741; 0.4906 0.7754 0.6752; 0.3501 0.6594 0.9505; 0.4907 0.9017 0.9392; 0.6617 0.0132 0.2068; 0.8381 0.2301 0.1804; 0.6790 0.2102 0.4182; 0.9046 0.3848 0.4805; 0.6638 0.9909 0.7404; 0.8326 0.1952 0.6770; 0.6770 0.1804 0.9382; 0.8581 0.3892 0.9456; 0.6727 0.4781 0.2727; 0.8110 0.7776 0.1969; 0.6063 0.6589 0.4340; 0.8503 0.9182 0.4277; 0.6662 0.4946 0.6392; 0.8383 0.7598 0.7589; 0.6513 0.6654 0.0043; 0.8466 0.9388 0.9514"}}, "run_times": ["one phase's search with PET-MAD, and its r²SCAN+rVV10 relaxations in our DFT code, 2 runs (96 atoms): 278 to 316 s each on 8 vCPUs (AMD EPYC).", "one phase's r²SCAN+rVV10 relaxations in our DFT code as a clamped film, with starts and steps from PET-MAD (96 atoms): 257 s on 8 vCPUs (Intel Xeon).", "r²SCAN+rVV10 relaxations and responses to fields and strains, for 1 phase, in our DFT code (96 atoms): 1,990 s on 16 vCPUs (Intel Xeon).", "the phases relaxed again in r²SCAN, in our DFT code, with steps from PET-MAD (96 atoms): 246 s on 8 vCPUs (Intel Xeon).", "r²SCAN relaxations and responses to fields and strains, for 1 phase, in our DFT code (96 atoms): 943 s on 16 vCPUs (Intel Xeon).", "the phases relaxed again in PBEsol, in our DFT code, with steps from PET-MAD (96 atoms): 104 s on 8 vCPUs (AMD EPYC).", "PBEsol relaxations and responses to fields and strains, for 1 phase, in our DFT code (96 atoms): 724 s on 16 vCPUs (Intel Xeon).", "the phases relaxed again in LDA, in our DFT code, with steps from PET-MAD (96 atoms): 67 s on 8 vCPUs (AMD EPYC).", "LDA relaxations and responses to fields and strains, for 1 phase, in our DFT code (96 atoms): 867 s on 16 vCPUs (Intel Xeon).", "HSE06 single points in our DFT code, with a search for lower electronic states (96 atoms): 188 s on 16 vCPUs (AMD EPYC)."]}